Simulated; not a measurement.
{"material": "amorphous Zr₃₅Ta₃₀Hf₁₈La₁₇ oxide", "family": "amorphous high-κ oxides", "design": {"base": "Zr", "second": "Ta", "second_percent": 30, "third": "Hf", "third_percent": 18, "fourth": "La", "fourth_percent": 17, "nitrogen": 0}, "nominal_atomic_percent": {"Hf": 5.87, "La": 5.55, "O": 67.37, "Ta": 9.79, "Zr": 11.42}, "method": "One cell of this glass, which learned potentials quenched from the melt and DFT then relaxed. One cell's values scatter about the glass's. Springs kept the hot anions from pairing. So fast a quench leaves more disorder than a real glass has, and the composition may really crystallise or unmix. VASP then calculated the cells in r²SCAN+rVV10 at one k-point, without spin. A cell counts as relaxed if no force is over 0.15 eV/Å. A learned potential proposes how the ions follow a strain or a field, and directions in which it slides are pinned. That can leave one cell's modulus a fifth too high. The moduli are Voigt's averages, an upper bound. Neighbours are counted within 1.32 times the cation's usual distance to its three nearest anions, and their means are over the cations. The mean bond length averages each kind of bond's median. The formation energy is from the elements' crystals and molecules, whose runs had their own cutoff and k-meshes, with no correction. The electrons' responses are plain r²SCAN's. The spectrum is of independent electrons on a finer mesh, with the empty bands raised by HSE06's shift. Tauc's line is fitted where α is 30,000 to 200,000 per cm, and no gap is given where it ends well below the cells' lowest transitions. The index is at 633 nm, from ε∞ in a finite field, with that spectrum's dispersion.", "check_against_measurements": {"summary": "Against measurements on dense films and bulk glasses of oxides and oxynitrides, this method's mean error, and its root-mean-square error in a change, were: density 1% low and 5% (45 cases); Young's modulus 18% low and 21% (29 cases); index 1% high and 3% (34 cases); dielectric constant κ 3% low and 37% (76 cases); Tauc gap 13% low and 23% (31 cases, and 1 with no value). Over amorphous materials of all sorts, they were 1% high and 2% for 50 bond lengths, and 1% high and 13% for 53 coordination numbers. No formation energy or thermal conductivity was compared.", "properties": {"density": {"bar": "met", "least_change_taken_as_resolved": "12%"}, "Young's modulus": {"bar": "missed, with an error in a change of 21% (23% among films), against a bar of 11% and 64% for predicting no change", "least_change_taken_as_resolved": "26%"}, "refractive index": {"bar": "missed, with an error in a change of 4.1% among films, against a bar of 3.5% and 19% for predicting no change", "least_change_taken_as_resolved": "7%"}, "dielectric constant κ": {"bar": "missed, with an error in a change of 37% (45% among films), against a bar of 15% and 90% for predicting no change", "least_change_taken_as_resolved": "57%"}, "Tauc gap": {"bar": "missed, with an error in a change of 23%, against a bar of 9% and 39% for predicting no change", "least_change_taken_as_resolved": "26%"}, "mean bond length": {"bar": "missed, with an error in a change of 2.7% among films, against a bar of 2% and 22% for predicting no change", "least_change_taken_as_resolved": "4%"}, "mean coordination number": {"bar": "missed, with an error in a change of 13% (15% among films), against a bar of 10% and 69% for predicting no change", "least_change_taken_as_resolved": "17%"}}}, "known_limit": "In the comparison with measurements, five of nine films with much La or Zr had a calculated κ of 1.6 to 1.8 times the measured one, though two of LaLuO₃ had a third too little. So a rise in κ that comes from adding either may not be real.", "atoms_in_the_cell": {"Hf": 6, "La": 5, "O": 66, "Ta": 9, "Zr": 12}, "density_g_per_cm3": 7.072, "youngs_modulus_gpa": 98.486, "mean_coordination": 6.469, "mean_bond_length_angstrom": 2.171, "formation_energy_ev_per_atom": -3.518, "bulk_modulus_gpa": 88.475, "shear_modulus_gpa": 37.462, "failures": [], "structure_from_the_learned_potential": {"cubic_cell_side_angstrom": 10.929, "positions_angstrom": {"Hf": [[6.347, 8.799, 8.064], [1.714, 2.348, 9.945], [10.328, 5.193, 0.318], [7.899, 6.944, 6.031], [10.616, 1.629, 3.413], [0.305, 7.186, 5.373]], "La": [[3.719, 3.216, 4.228], [3.592, 9.049, 10.258], [6.662, 9.832, 1.182], [7.041, 6.192, 10.291], [4.927, 2.347, 0.226]], "O": [[1.133, 6.423, 7.217], [5.449, 7.586, 6.438], [3.108, 5.429, 2.926], [3.3, 6.426, 9.544], [10.787, 3.682, 7.146], [1.682, 8.969, 1.1], [9.345, 7.773, 4.492], [7.594, 7.195, 8.038], [7.294, 1.254, 0.21], [1.136, 5.238, 4.95], [7.985, 9.995, 8.972], [10.791, 6.088, 9.524], [4.215, 10.035, 1.456], [3.525, 5.256, 6.738], [1.104, 3.244, 3.04], [10.551, 9.033, 9.854], [5.982, 8.31, 10.002], [2.407, 0.382, 6.919], [7.184, 5.1, 6.096], [2.452, 7.969, 5.684], [0.548, 1.273, 8.656], [6.076, 2.293, 2.324], [0.949, 7.202, 3.367], [6.511, 9.865, 3.466], [3.829, 7.212, 1.13], [5.421, 0.027, 10.182], [2.98, 3.606, 0.181], [4.5, 7.773, 3.667], [9.988, 0.121, 6.818], [9.609, 5.733, 5.884], [6.06, 10.902, 7.582], [6.916, 7.082, 4.136], [1.868, 8.433, 8.52], [10.16, 2.532, 5.171], [5.096, 5.035, 0.801], [7.508, 5.168, 2.281], [5.965, 2.316, 8.747], [2.171, 2.949, 6.076], [6.73, 7.467, 1.609], [2.377, 0.661, 0.089], [9.09, 9.012, 1.895], [8.61, 4.19, 10.702], [9.291, 0.196, 3.869], [7.835, 3.072, 4.765], [4.283, 8.968, 8.099], [3.466, 1.824, 8.994], [8.999, 2.566, 2.253], [1.099, 0.823, 4.744], [10.217, 5.371, 2.471], [4.417, 10.131, 5.422], [8.743, 1.546, 9.096], [0.362, 9.247, 5.17], [1.884, 4.007, 8.759], [8.066, 3.34, 7.552], [10.048, 8.09, 7.101], [4.872, 2.551, 6.25], [10.048, 0.374, 0.019], [2.573, 9.792, 3.422], [1.425, 5.684, 0.979], [3.456, 1.66, 2.497], [5.675, 5.019, 8.849], [7.434, 9.09, 5.963], [0.091, 3.145, 0.067], [9.116, 6.754, 0.573], [5.612, 4.446, 3.768], [0.644, 0.288, 2.152]], "Ta": [[5.691, 8.88, 4.768], [1.734, 4.546, 7.026], [2.669, 0.132, 1.889], [0.178, 7.649, 8.596], [1.137, 5.105, 3.027], [7.305, 3.431, 3.039], [6.921, 0.744, 9.198], [9.043, 3.894, 6.127], [3.274, 5.522, 0.218]], "Zr": [[2.249, 10.036, 5.385], [9.095, 2.292, 0.128], [9.913, 10.83, 8.869], [2.673, 7.908, 2.649], [8.573, 7.071, 2.541], [3.433, 7.273, 7.296], [6.063, 3.954, 7.355], [9.344, 9.835, 5.266], [0.592, 1.685, 6.567], [4.293, 1.04, 7.413], [10.689, 9.7, 0.998], [5.479, 6.153, 2.68]]}}, "structure_relaxed_by_dft": {"cubic_cell_side_angstrom": 10.919, "positions_angstrom": {"Hf": [[6.349, 8.827, 8.079], [1.72, 2.345, 9.93], [10.353, 5.198, 0.326], [7.897, 6.93, 6.047], [10.623, 1.638, 3.411], [0.298, 7.178, 5.362]], "La": [[3.717, 3.189, 4.23], [3.589, 9.067, 10.234], [6.672, 9.819, 1.174], [7.046, 6.185, 10.282], [4.898, 2.269, 0.243]], "O": [[1.11, 6.419, 7.209], [5.428, 7.598, 6.454], [3.119, 5.465, 2.991], [3.307, 6.482, 9.472], [10.768, 3.679, 7.152], [1.691, 8.968, 1.092], [9.33, 7.767, 4.487], [7.574, 7.192, 8.051], [7.273, 1.29, 0.195], [1.128, 5.227, 4.96], [7.982, 9.995, 8.994], [10.829, 6.104, 9.538], [4.23, 10.028, 1.454], [3.532, 5.253, 6.742], [1.136, 3.236, 3.051], [10.571, 9.04, 9.842], [5.954, 8.313, 10.002], [2.377, 0.375, 6.901], [7.166, 5.094, 6.126], [2.447, 7.932, 5.659], [0.541, 1.28, 8.646], [6.067, 2.265, 2.332], [0.938, 7.196, 3.363], [6.555, 9.86, 3.49], [3.822, 7.179, 1.106], [5.414, 0.035, 10.133], [2.996, 3.597, 0.159], [4.505, 7.791, 3.64], [9.959, 0.127, 6.813], [9.595, 5.721, 5.871], [6.132, 10.912, 7.547], [6.896, 7.078, 4.156], [1.866, 8.465, 8.447], [10.148, 2.531, 5.162], [5.1, 5.04, 0.797], [7.51, 5.16, 2.303], [5.913, 2.312, 8.728], [2.154, 2.956, 6.071], [6.726, 7.452, 1.605], [2.39, 0.668, 0.088], [9.067, 9.001, 1.904], [8.627, 4.209, 10.692], [9.31, 0.194, 3.856], [7.823, 3.054, 4.778], [4.283, 9.069, 8.057], [3.43, 1.79, 8.958], [8.998, 2.569, 2.261], [1.113, 0.822, 4.721], [10.228, 5.364, 2.459], [4.416, 10.122, 5.422], [8.754, 1.563, 9.096], [0.347, 9.239, 5.187], [1.88, 4.022, 8.768], [8.006, 3.309, 7.555], [10.001, 8.077, 7.09], [4.838, 2.493, 6.247], [10.011, 0.369, 0.033], [2.552, 9.759, 3.413], [1.481, 5.665, 0.983], [3.444, 1.646, 2.503], [5.637, 4.998, 8.873], [7.419, 9.066, 5.979], [0.105, 3.15, 0.084], [9.135, 6.766, 0.578], [5.605, 4.435, 3.775], [0.642, 0.288, 2.134]], "Ta": [[5.697, 8.866, 4.765], [1.724, 4.552, 7.02], [2.656, 0.115, 1.894], [0.184, 7.652, 8.567], [1.161, 5.101, 3.034], [7.284, 3.417, 3.057], [6.943, 0.791, 9.168], [9.015, 3.88, 6.148], [3.305, 5.512, 0.14]], "Zr": [[2.233, 10.006, 5.378], [9.099, 2.309, 0.15], [9.913, 10.82, 8.866], [2.673, 7.876, 2.634], [8.576, 7.051, 2.546], [3.447, 7.285, 7.292], [5.989, 3.942, 7.347], [9.311, 9.828, 5.26], [0.587, 1.674, 6.554], [4.288, 0.95, 7.409], [10.673, 9.679, 0.997], [5.471, 6.147, 2.677]]}}, "run_times": ["melt and quench on the learned potential PET-MAD-S 1.6 (with VASP's single points, to correct its pressure), 6 runs (98 to 104 atoms): 6,582 to 8,736 s each on 4 vCPUs (AMD EPYC).", "r²SCAN+rVV10 relaxation in VASP, 6 runs (98 to 104 atoms): 313 to 2,813 s each on 16 vCPUs (AMD EPYC, Intel Xeon).", "r²SCAN response to a field in VASP, 4 runs (98 to 104 atoms): 1,925 to 4,093 s each on 16 vCPUs (AMD EPYC, Intel Xeon).", "r²SCAN+rVV10 force constants in VASP, 4 runs (98 to 104 atoms): 412 to 1,122 s each on 16 vCPUs (AMD EPYC, Intel Xeon).", "r²SCAN+rVV10 elastic constants in VASP, 6 runs (98 to 104 atoms): 864 to 2,080 s each on 16 vCPUs (AMD EPYC, Intel Xeon).", "HSE06 levels in VASP, 4 runs (98 to 104 atoms): 311 to 668 s each on 16 vCPUs (AMD EPYC, Intel Xeon).", "r²SCAN optical spectrum in VASP, 4 runs (98 to 104 atoms): 674 to 1,348 s each on 16 vCPUs (AMD EPYC, Intel Xeon)."]}